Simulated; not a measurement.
{"formula": "Ti6WGa5", "space_group": "C2/m", "property": "Bader charges", "method": {"name": "r²SCAN, with Bader's analysis of the density", "program": "our DFT code", "known_error": "In our tests on over 100 crystals, our DFT code's and VASP's mean charges of an element differed by 0.01 e in the median, and by about 0.3 e at most, in perchlorates, where our DFT code's match a calculation with all the electrons."}, "notes": ["Sites are numbered by element in the order of the structure's list, and are given only where an element's atoms differ by 0.05 e or more.", "A Bader charge is not an oxidation state: in a salt it's usually smaller, and in an alloy it also counts how the atoms share the space.", "Our own script averages the atoms' charges, and gives any maximum of the density on a bond between two like atoms of a non-metal or metalloid to those atoms.", "Electrons between the atoms, as in an electride, count as an atom's unless the density has a maximum there.", "The values leave out spin–orbit coupling."], "structure": {"cell": {"a": 13.742, "b": 5.794, "c": 4.708, "beta": 95.32}, "sites": [["Ti", "4g", 0, 0.2525, 0], ["Ti", "8j", 0.165, 0.2502, 0.6521], ["W", "2c", 0, 0, 0.5], ["Ga", "2d", 0, 0.5, 0.5], ["Ga", "4i", 0.1641, 0, 0.1622], ["Ga", "4i", 0.3301, 0, 0.8443]], "relaxed_in": "r²SCAN", "starting_structure": "a calculated one from the Alexandria database"}, "values": {"mean_charges_e": {"Ti": 1.04, "W": -1.33, "Ga": -0.99}, "charges_of_unlike_sites_e": {"Ti1": 1.08, "Ti2": 1.03, "Ga1": -0.98, "Ga2": -0.92, "Ga3": -1.05}, "mean_basin_volumes_Å3": {"Ti": 11.5, "W": 23.0, "Ga": 19.0}}, "ground_state": {"method": "r²SCAN", "program": "our DFT code", "energy_above_hull_meV_per_atom": 42, "magnetic_order": "none"}, "run_times": {"this_property": ["Our DFT code, r²SCAN single point with Bader charges (12 atoms, 480 k-points): 28 s on 16 vCPUs (AMD EPYC)."]}}